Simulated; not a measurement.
{"what": "The least recoil energy that knocks Si off a surface, as in sputtering and in the ion step of plasma atomic layer etching", "surface": "bare C54-TiSi₂(001)", "kick": "It's given to the Si atom, 25° from the outward normal, towards one azimuth that was drawn at random from those with no atom straight ahead.", "series": "Other records change the material, its ending, the modifier, its coverage, the kicked atoms or the angle.", "method": "Born–Oppenheimer molecular dynamics in plane-wave PAW DFT, with r²SCAN in VASP, a cutoff of 400 eV and no dipole correction. It has a shifted 2×2 mesh, Gaussian smearing of 0.2 eV, whose free energy it follows, and the PAW files Si and Ti_pv.", "search": "The kicked atoms are given one common velocity, and the rest start still, at 0 K. Velocity Verlet moves them on VASP's forces, with no thermostat and a time step that keeps each move under about 0.1 Å. As bonds stretch, the electrons are solved again from spin-polarised starts, and a lower state is taken. A trial near the threshold then goes back to about where that state became the lower. The energy that it still gains is added to the outward motion of the kicked atoms and their ligands. A trial ends once the leading atom has turned back, or has come clear, with whatever it carries, by 2.5 Å more than the covalent radii's sum and at least 4 Å, or by 0.8 Å less once it's over the whole slab and pulled by under 0.2 eV/Å. One that does neither in 1.6 ps or 700 steps, or that nears the slab's next image, counts as not leaving. One that is clear counts as leaving if it has energy to spare. That is its kinetic energy along the normal, less the binding that remains and the numerical drift of the total energy, of which a hot molecule, or one with atoms that weren't kicked, is charged only its rise's share. The binding comes from the slab and the fragment calculated apart, each neutral and as it stands. Kicks are tried until one that takes it off and one that doesn't lie within 6%. That assumes that a stronger kick never does less, which can fail where the atom runs into others or can take them with it. Where that seemed likely, a weaker kick was tried too.", "limits": "This is one site and one direction, and counts only the first flight. What leaves is taken to be neutral, and the electrons stay in their lowest state that was found. Their total spin is free to change, which a real flight may be too quick for, and would then cost more. There are no vibrations, which would spread the threshold, and no spin–orbit coupling, which would lower it for a heavy open-shell atom. It isn't the ion energy at which sputtering begins, since an ion passes on only part of its energy, and that has to be turned outwards.", "check_against_measurements": "Three thresholds in r²SCAN were checked against electron-beam damage. A threshold's largest part is the energy to free an atom, which was checked by 24 elements' cohesive energies, without zero-point or spin–orbit terms. In r²SCAN those are a mean of 0.36 eV (6%) off, and the differences between elements 0.51 eV (25%), of which 94% have the right sign. The three thresholds meet the marks that were set beforehand, and those differences miss theirs, of 20%. Neither check has a surface of this sort, so it's unchecked.", "slab": "Ti₃₂Si₆₄, over 157 Å². The slab was cut from the bulk crystal, with 4 atomic layers. The lowest 2 are held at the bulk's places. This four-layer slab takes a slight (2×1) distortion, which is calculated and not a measured one. A search found a rearranged form of the unmodified surface that r²SCAN+rVV10 puts 1.05 eV a cell lower, which wasn't used. Its lattice is r²SCAN+rVV10's, from our DFT code. Its free atoms were relaxed in r²SCAN in VASP, to a largest force of 0.03 eV/Å.", "threshold_in_r²SCAN": {"eV": 7.74, "between_eV": [7.651, 8.072], "found": "where the spare energy vanishes, by interpolation", "the_Si_leaves_just_above_it_as": "Si", "ratio_to_the_frozen_removal_energy": 1.43, "note": "After a kick of 7.651 eV, Si comes clear, but too slowly along the normal to get away. It then still has 1.3 eV of sideways motion, and wasn't followed further, so it might bounce off, and a kick under this threshold remove it in the end."}, "the_kicked_atoms": {"about": "In r²SCAN, before the kick. Bonds are judged by distance, up to 1.25 times the covalent radii's sum, but none is counted between a compound's cations, and only one for an H on a non-metal. Bader's charges scatter by about 0.1 e between like atoms.", "kicked_mass_Da": 28.1, "depth_of_the_Si_under_the_highest_atom_Å": 0.0, "bonds_to_the_rest_Å": {"Si–Ti": [2.55, 2.7, 2.79, 2.8], "Si–Si": [2.5, 2.6, 2.71]}, "Bader_charges_e": {"the_kicked_Si": -0.56, "mean_of_the_atoms_that_hold_it": {"Si": -0.6, "Ti": 1.18}}}, "frozen_removal_energy": {"about": "The energy to take the kicked atoms far away with every atom frozen, theirs and the slab's, as single points on the r²SCAN structure. The slab and the free atoms are each neutral, and each the lowest that a few starting spins led to. The other methods start from r²SCAN's electronic states, and only rVV10 has long-range dispersion. Nothing relaxes, so it's more than a desorption energy.", "eV": {"r²SCAN": 5.42, "r²SCAN+rVV10": 5.64, "PBEsol": 6.12, "RPBE": 4.98}, "the_methods": "agree that it costs energy", "spread_eV": 1.13, "spread_%_of_r²SCAN's": 20.9, "moments_in_r²SCAN_μB": {"free Si": 2, "the slab that is left": 0.0}}, "trials_in_r²SCAN": [{"kick_eV": 7.651, "outcome": "Si comes clear, but would fall back", "after_fs": 181, "steps_calculated": 102, "highest_rise_Å": 4.97, "kinetic_energy_along_the_normal_eV": 0.04, "binding_that_remains_eV": 0.17, "spare_eV": -0.09, "gained_by_changes_of_spin_state_eV": 0.08, "drift_of_the_total_energy_%_of_the_kick": -0.5}, {"kick_eV": 8.072, "outcome": "Si leaves", "after_fs": 135, "steps_calculated": 77, "highest_rise_Å": 5.1, "kinetic_energy_along_the_normal_eV": 0.46, "binding_that_remains_eV": 0.16, "spare_eV": 0.35, "gained_by_changes_of_spin_state_eV": 0.03, "drift_of_the_total_energy_%_of_the_kick": -0.6}, {"kick_eV": 8.703, "outcome": "Si leaves", "after_fs": 114, "steps_calculated": 72, "highest_rise_Å": 5.08, "kinetic_energy_along_the_normal_eV": 1.03, "binding_that_remains_eV": 0.16, "spare_eV": 0.98, "gained_by_changes_of_spin_state_eV": 0.01, "drift_of_the_total_energy_%_of_the_kick": -1.3}], "the_slowest_flight_that_left": {"about": "In r²SCAN, after the kick of 8.072 eV. The rise, the kinetic energy and the pull are along the normal, for the centre of mass of the kicked atoms with any ligands that hung on them, less any that have broken away. Their moment is that within the PAW spheres, which hold only part of it.", "columns": ["fs", "rise_Å", "kinetic_energy_eV", "the_cell's_potential_energy_eV", "pull_back_eV_per_Å", "moment_μB"], "rows": [[8.53, 0.57, 6.24, 0.42, 0.96, 0.0], [16.09, 1.06, 5.82, 0.91, 0.83, 0.0], [23.94, 1.54, 5.29, 1.41, 1.48, 0.0], [32.19, 2.02, 4.36, 2.21, 2.32, 0.0], [42.73, 2.55, 3.11, 3.25, 1.89, 0.37], [54.36, 3.05, 2.28, 3.89, 1.55, 0.48], [67.03, 3.51, 1.62, 4.47, 1.3, 0.52], [84.95, 4.04, 1.02, 5.12, 0.92, 0.55], [104.61, 4.51, 0.67, 5.58, 0.56, 0.56], [130.42, 5.01, 0.48, 5.79, 0.24, 0.58]], "hardest_pull_eV_per_Å": 2.55, "at_a_rise_of_Å": 2.4, "as_Si_comes_clear": {"angle_from_the_normal_deg": 61, "kinetic_energy_of_its_sideways_motion_eV": 1.54, "kinetic_energy_of_the_slab_eV": 0.24, "largest_move_of_an_atom_of_the_slab_Å": 0.59}}, "least_energy_of_a_particle_that_could_give_the_kick": {"about": "By the kinematics of one elastic head-on collision, from the r²SCAN threshold. They hold only for one direct hit from behind the atom, as by an electron that has crossed a thin foil, and aren't thresholds for a plasma's ions.", "an_ion_eV": {"He": 17.7, "Ne": 7.95, "Ar": 7.98, "Kr": 10.3, "Xe": 13.3}, "an_electron_keV": 91.0}, "tests_of_the_method": {"The frozen removal energy in r²SCAN on a Γ-centred 3×3 mesh": {"eV": 5.38, "difference_eV": -0.04, "difference_%": -0.6}}, "structure": {"about": "In Å, with atoms counted from 0.", "cell": [[12.547, 0.0, 0.0], [-1.763, 12.492, 0.0], [0.0, 0.0, 20.5]], "symbols": ["Ti", "Ti", "Ti", "Ti", "Ti", "Ti", "Ti", "Ti", "Si", "Si", "Si", "Si", "Si", "Si", "Si", "Si", "Si", "Si", "Si", "Si", "Si", "Si", "Si", "Si", "Ti", "Ti", "Ti", "Ti", "Ti", "Ti", "Ti", "Ti", "Si", "Si", "Si", "Si", "Si", "Si", "Si", "Si", "Si", "Si", "Si", "Si", "Si", "Si", "Si", "Si", "Ti", "Ti", "Ti", "Ti", "Ti", "Ti", "Ti", "Ti", "Si", "Si", "Si", "Si", "Si", "Si", "Si", "Si", "Si", "Si", "Si", "Si", "Si", "Si", "Si", "Si", "Ti", "Ti", "Ti", "Ti", "Ti", "Ti", "Ti", "Ti", "Si", "Si", "Si", "Si", "Si", "Si", "Si", "Si", "Si", "Si", "Si", "Si", "Si", "Si", "Si", "Si"], "positions": [[3.15, 5.465, 2.0], [6.727, 2.342, 2.0], [-0.428, 8.588, 2.0], [8.542, 11.711, 2.0], [2.242, 0.781, 2.0], [4.057, 10.15, 2.0], [11.212, 3.904, 2.0], [7.634, 7.027, 2.0], [0.43, 5.992, 2.0], [4.008, 2.869, 2.0], [9.4, 9.115, 2.0], [5.822, 12.238, 2.0], [12.07, 1.307, 2.0], [1.338, 10.676, 2.0], [8.493, 4.43, 2.0], [4.915, 7.553, 2.0], [6.776, 9.623, 2.0], [10.354, 6.5, 2.0], [4.962, 0.254, 2.0], [1.384, 3.377, 2.0], [2.292, 8.062, 2.0], [5.869, 4.939, 2.0], [-1.286, 11.184, 2.0], [9.447, 1.816, 2.0], [0.907, 4.684, 4.127], [4.485, 1.562, 4.127], [9.877, 7.808, 4.127], [6.299, 10.93, 4.127], [5.392, 6.246, 4.127], [8.97, 3.123, 4.127], [1.814, 9.369, 4.127], [0.0, 0.0, 4.127], [3.627, 4.158, 4.127], [7.204, 1.035, 4.127], [0.049, 7.281, 4.127], [9.019, 10.404, 4.127], [0.956, 11.965, 4.127], [4.534, 8.842, 4.127], [11.689, 2.596, 4.127], [8.112, 5.719, 4.127], [7.158, 8.334, 4.127], [10.735, 5.211, 4.127], [3.58, 11.457, 4.127], [1.765, 2.088, 4.127], [2.673, 6.773, 4.127], [6.25, 3.65, 4.127], [-0.905, 9.896, 4.127], [9.828, 0.527, 4.127], [2.696, 3.123, 6.246], [6.274, 0.0, 6.246], [-0.882, 6.246, 6.246], [8.088, 9.369, 6.246], [7.181, 4.684, 6.349], [10.758, 1.561, 6.35], [3.603, 7.808, 6.35], [0.026, 10.931, 6.35], [-0.04, 3.704, 6.292], [3.538, 0.581, 6.292], [8.93, 6.826, 6.293], [5.353, 9.949, 6.293], [4.484, 5.176, 6.262], [8.062, 2.053, 6.263], [0.907, 8.299, 6.262], [9.876, 11.422, 6.263], [9.877, 4.194, 6.262], [0.907, 1.07, 6.262], [6.3, 7.316, 6.262], [2.722, 10.439, 6.262], [1.854, 5.666, 6.292], [5.431, 2.543, 6.293], [10.824, 8.788, 6.293], [7.246, 11.911, 6.293], [0.363, 2.39, 8.397], [2.179, 11.76, 8.397], [9.334, 5.514, 8.398], [5.755, 8.636, 8.397], [5.027, 3.855, 8.398], [8.606, 0.733, 8.397], [1.451, 6.979, 8.398], [10.42, 10.101, 8.398], [3.115, 1.945, 8.468], [4.932, 11.313, 8.468], [-0.46, 5.067, 8.468], [8.507, 8.19, 8.468], [7.711, 3.157, 8.393], [11.292, 0.034, 8.393], [4.135, 6.28, 8.392], [0.558, 9.404, 8.393], [10.225, 3.089, 8.393], [-0.506, 12.459, 8.393], [6.648, 6.211, 8.393], [3.071, 9.336, 8.393], [2.274, 4.302, 8.468], [5.854, 1.178, 8.468], [11.245, 7.424, 8.468], [7.667, 10.547, 8.468]], "held_atoms": [0, 1, 2, 3, 4, 5, 6, 7, 8, 9, 10, 11, 12, 13, 14, 15, 16, 17, 18, 19, 20, 21, 22, 23, 24, 25, 26, 27, 28, 29, 30, 31, 32, 33, 34, 35, 36, 37, 38, 39, 40, 41, 42, 43, 44, 45, 46, 47], "kicked_atoms": [80], "direction_of_the_kick": [-0.069, 0.417, 0.906], "moves_of_over_0.2_Å_by_the_end_of_the_trial_at_8.072_eV": {"Ti 48": [-0.02, 0.03, 0.27], "Si 80": [-1.04, 4.25, 5.1], "Si 81": [0.15, -0.12, -0.08], "Si 92": [0.05, 0.22, 0.55]}}, "run_times": ["r²SCAN relaxation in VASP (96 atoms): 1,494 s on 32 vCPUs (AMD EPYC).", "single point in VASP (r²SCAN), 7 runs (95 to 96 atoms): 449 to 1,789 s each on 32 vCPUs (AMD EPYC, Intel Xeon).", "single points of a free atom or molecule in VASP, in several spin states (r²SCAN) (1 atoms): 33 s on 16 vCPUs (AMD EPYC).", "a leg of a r²SCAN trajectory in VASP, 16 runs (96 atoms): 3,297 to 11,591 s each on 32 vCPUs (AMD EPYC, Intel Xeon).", "single points in VASP (r²SCAN, r²SCAN+rVV10, PBEsol, RPBE), 2 runs (95 to 96 atoms): 491 to 814 s each on 32 vCPUs (AMD EPYC, Intel Xeon).", "single points of a free atom or molecule in VASP, in several spin states (r²SCAN, r²SCAN+rVV10, PBEsol, RPBE) (1 atoms): 51 s on 16 vCPUs (AMD EPYC).", "r²SCAN single point in VASP, with Bader's charges by critic2 (96 atoms): 591 s on 32 vCPUs (AMD EPYC)."]}